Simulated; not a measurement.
{"formula": "La2CuRhO6", "space_group": "P-1", "property": "relaxed structure and formation energy", "method": {"name": "r²SCAN+U (U = 3 eV on Cu)", "program": "dft", "known_error": "On oxides, oxysalts and halides of mono- and divalent Cu in our tests, each left out of the fit of its elements' energies, it missed measured formation enthalpies by 0.02 eV per atom on average. Its competing phases and elements may have used any of our builds. Put on one zero, their energies agreed within 0.13 meV per atom in nine of ten, but about one magnetic run in fifty ended in another state."}, "notes": ["A learned potential took the relaxation's first steps, and DFT finished it. No distortion of lower symmetry was looked for, except any that an order of spins or orbitals brings, so the crystal may be unstable against one.", "The hull is built from a list of measured and predicted phases of these elements, in the same method. Most of those were relaxed by a learned potential and then loosely by DFT, which in a few left the potential's cell as it was.", "The energies of the metals with a U, and of O₂, F₂ and Cl₂, each have a shift that is fitted to measured formation enthalpies.", "A label such as O1 counts that element's sites, in the structure's order.", "Through its 9 O, La shares faces with 1 Cu and 1 Rh, edges with 6 La, 3 Cu and 3 Rh, and corners with 6 La. Through its 6 O, Cu shares faces with 2 La, edges with 6 La, and corners with 6 Rh. Through its 6 O, Rh shares faces with 2 La, edges with 6 La, and corners with 6 Cu.", "The formation energy is relative to double hcp La, Cu's fitted energy, fcc Rh and O₂'s fitted energy.", "The calculation leaves out spin–orbit coupling, which is strong on Rh, and can change or remove the moments, and with them the order and any gap.", "r²SCAN+U can choose the wrong magnetic order, or give one to a crystal that really has none.", "With a U, an order of the d orbitals can distort a crystal far more than it really does."], "caution": "Some of these results are doubtful; see the notes after them.", "values": {"formation_energy_eV_per_atom": -2.385, "energy_above_hull_meV_per_atom": 17, "band_gap_eV": 0.0, "states_at_fermi_level_per_eV_per_atom": 0.12, "unenhanced_sommerfeld_coefficient_mJ_per_K2_per_mol_of_atoms": 0.29, "density_g_per_cm3": 7.29, "volume_Å3_per_atom": 12.3, "magnetic_order": "ferromagnetic", "kind_of_order_is_decided_in_this_method": true, "net_moment_μB_per_formula_unit": 2.0, "dimensions_of_bonding": 3, "is_polar": false, "nearest_neighbours_Å": {"Rh–O": 1.97, "Cu–O": 1.98, "La–O": 2.37}, "neighbours": {"La": "9 O at 2.37 to 2.94 Å [1 more O at 3.20 Å]", "Cu": "6 O (2 at 1.98, 2 at 1.99 and 2 at 2.22 Å) [CuO₆ octahedron, uneven bonds, angles 84 to 96°]", "Rh": "6 O (2 at 1.97, 2 at 1.99 and 2 at 2.03 Å) [RhO₆ octahedron, angles 85 to 95°]", "O1": "1 Cu at 1.99 Å, 1 Rh at 2.03 Å (Cu–O–Rh 152°) and 3 La (1 at 2.38, 1 at 2.70 and 1 at 2.94 Å)", "O2": "1 Rh at 1.97 Å, 1 Cu at 2.22 Å and 3 La (1 at 2.37, 1 at 2.63 and 1 at 2.86 Å)", "O3": "1 Cu at 1.98 Å, 1 Rh at 1.99 Å (Cu–O–Rh 154°) and 3 La (1 at 2.41, 1 at 2.75 and 1 at 2.83 Å)"}, "shortest_distances_of_other_pairs_Å": {"La–Cu": 3.29, "La–Rh": 3.32, "La–La": 3.85, "Cu–Rh": 3.86}, "lowest_mixture_of_other_formulas": [{"formula": "La5Rh2O12", "space_group": "C2/m", "share_of_atoms": 0.633, "formation_energy_eV_per_atom": -2.885, "structure_is_from": "Alexandria"}, {"formula": "CuO", "space_group": "C2/c", "share_of_atoms": 0.2, "formation_energy_eV_per_atom": -0.813, "structure_is_from": "the Materials Project"}, {"formula": "LaRhO3", "space_group": "Pnma", "share_of_atoms": 0.167, "formation_energy_eV_per_atom": -2.478, "structure_is_from": "the Materials Project"}], "energy_above_that_mixture_meV_per_atom": 17}, "structure": {"cell": {"a": 5.409, "b": 5.517, "c": 5.555, "alpha": 60.35, "beta": 63.63, "gamma": 62.89}, "sites": [["La", "2i", 0.2545, 0.2492, 0.2429], ["Cu", "1a", 0, 0, 0], ["Rh", "1h", 0.5, 0.5, 0.5], ["O", "2i", 0.1629, 0.3335, 0.7631], ["O", "2i", 0.2825, 0.8131, 0.6591], ["O", "2i", 0.3283, 0.7594, 0.1712]], "relaxed_in": "r²SCAN+U (U = 3 eV on Cu)", "before_relaxation": {"source": "a calculated one from the Alexandria database", "space_group": "R-3", "cell": {"a": 5.727, "c": 13.212}, "sites": [["La", "6c", 0, 0, 0.2502], ["Cu", "3a", 0, 0, 0], ["Rh", "3b", 0, 0, 0.5], ["O", "18f", 0.0026, 0.4152, 0.25]]}}, "notes_on_the_results": {"notes": ["The states at the Fermi level are averaged over about 0.1 eV. Its bands overlap so little that this average may be what gives it most of them, so they and the Sommerfeld coefficient are only rough.", "The crystal's relaxation began in space group R-3 with 10 atoms in the primitive cell, and didn't keep that symmetry.", "Another structure of this formula, one built by analogy with a form of La₂CuSnO₆, in space group P2_1/m, lies 16 meV per atom below the crystal. That structure has a formation energy of −2.401 eV per atom and 12.4 Å³ per atom, and is listed with 40 atoms in its primitive cell. On its own mesh of k-points, that structure's gap is zero in r²SCAN+U (a full calculation may find another magnetic order, and a gap that differs by about 1 eV).", "Occupations of the d shells' natural orbitals, out of 1 for each spin, with U = 3 eV on Cu: Cu, majority 1.00 × 3, 0.98 × 2 and minority 1.00, 0.99 × 2, 0.96, 0.38.", "The electrons with a U may settle in several states, and this is the lowest that a search found in this cell. The orbitals with a U have less symmetry than the starting structure, and the atoms were free to follow.", "It has no gap, as the valence and conduction bands overlap, by at least 0.08 eV.", "The crystal comes out as a metal with its U, which suits insulators: a U favours moments, and an order of charges or orbitals that would open a gap can be missed."]}, "run_times": {"relaxation_and_ground_state": ["The learned potential PET-MAD, first guess at the structure, which DFT may not use (10 atoms): 11 s on 4 vCPUs (AMD EPYC).", "r²SCAN+U single point, 14 runs (10 atoms): from 8 s (162 k-points, light settings) to 25 s (80 k-points, spin-polarised) on 4 vCPUs (AMD EPYC), summing to 4.1 min.", "r²SCAN+U single point, 32 runs (spin-polarised): from 10 s (10 atoms, 400 k-points) to 2.8 min (40 atoms, 128 k-points) on 16 vCPUs (AMD EPYC), summing to 15 min.", "r²SCAN+U search for the lowest filling of the orbitals, 2 runs (10 atoms, 3×3×3 k-mesh, spin-polarised, light settings): 17 to 25 s each on 4 vCPUs (AMD EPYC).", "r²SCAN+U search for the lowest filling of the orbitals (40 atoms, 9 k-points, spin-polarised, light settings): 22 s on 16 vCPUs (AMD EPYC).", "r²SCAN+U relaxation, 6 runs (spin-polarised): from 13 s (10 atoms, 162 k-points, 6 steps) to 6.3 min (40 atoms, 196 k-points, 6 steps) on 16 vCPUs (AMD EPYC), summing to 14 min.", "r²SCAN+U single point (10 atoms, 162 k-points, spin-polarised, light settings): 24 s on 4 vCPUs (AMD EPYC).", "r²SCAN+U single point (40 atoms, 54 k-points, spin-polarised, light settings): 95 s on 16 vCPUs (AMD EPYC).", "r²SCAN+U single point with band energies, 4 runs (10 atoms, 9×9×9 k-mesh, spin-polarised): from 34 s (bands at 30 k-points) to 62 s (bands at 868 k-points) on 16 vCPUs (AMD EPYC), summing to 2.8 min.", "Together these used 9.4 vCPU-hours."]}}